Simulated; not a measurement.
{"formula": "C4H10N12O2", "space_group": "Cc", "property": "electric field gradients and quadrupole couplings", "method": {"name": "r²SCAN+rVV10", "program": "dft", "known_error": "In our tests on 74 crystals, 83 quadrupole couplings of various elements lay typically 10% from the measured ones, and within 25% four times in five, though small ones can be far off."}, "notes": ["The gradients are for atoms at rest. Vzz is the tensor's principal value of largest size. A coupling is the size of eQVzz/h, for the isotope's tabulated quadrupole moment Q (Stone, IAEA, INDC(NDS)-0833, 2021). A site's number counts its element's sites in the structure's order.", "Our tests had no ²H, and no ¹⁴N in a molecule. Where water or a CH₃, NH₃ or NH₄ group turns, a measured coupling is an average, and can be far smaller.", "The remaining notes are on the crystal's structure and ground state.", "In a crystal of molecules, the gap in r²SCAN+rVV10 was typically 35 to 45% narrower than by G₀W₀ in our tests."], "caution": "Some of these results are doubtful; see the notes after them.", "values": {"sites": {"C1": {"Vzz_1e21_V_per_m2": 1.49, "asymmetry": 0.5}, "C2": {"Vzz_1e21_V_per_m2": 2.51, "asymmetry": 0.03}, "C3": {"Vzz_1e21_V_per_m2": 0.95, "asymmetry": 0.54}, "C4": {"Vzz_1e21_V_per_m2": 1.77, "asymmetry": 0.14}, "H1": {"Vzz_1e21_V_per_m2": 3.6, "asymmetry": 0.14, "isotope": "2H", "quadrupole_coupling_size_MHz": 0.248, "highest_NQR_line_MHz": 0.195}, "H2": {"Vzz_1e21_V_per_m2": 3.54, "asymmetry": 0.16, "isotope": "2H", "quadrupole_coupling_size_MHz": 0.244, "highest_NQR_line_MHz": 0.193}, "H3": {"Vzz_1e21_V_per_m2": 3.09, "asymmetry": 0.23, "isotope": "2H", "quadrupole_coupling_size_MHz": 0.213, "highest_NQR_line_MHz": 0.173}, "H4": {"Vzz_1e21_V_per_m2": 3.52, "asymmetry": 0.16, "isotope": "2H", "quadrupole_coupling_size_MHz": 0.243, "highest_NQR_line_MHz": 0.192}, "H5": {"Vzz_1e21_V_per_m2": 3.34, "asymmetry": 0.17, "isotope": "2H", "quadrupole_coupling_size_MHz": 0.231, "highest_NQR_line_MHz": 0.183}, "H6": {"Vzz_1e21_V_per_m2": 3.17, "asymmetry": 0.15, "isotope": "2H", "quadrupole_coupling_size_MHz": 0.219, "highest_NQR_line_MHz": 0.172}, "H7": {"Vzz_1e21_V_per_m2": 3.4, "asymmetry": 0.18, "isotope": "2H", "quadrupole_coupling_size_MHz": 0.235, "highest_NQR_line_MHz": 0.187}, "H8": {"Vzz_1e21_V_per_m2": 3.2, "asymmetry": 0.16, "isotope": "2H", "quadrupole_coupling_size_MHz": 0.221, "highest_NQR_line_MHz": 0.175}, "H9": {"Vzz_1e21_V_per_m2": 3.08, "asymmetry": 0.21, "isotope": "2H", "quadrupole_coupling_size_MHz": 0.213, "highest_NQR_line_MHz": 0.171}, "H10": {"Vzz_1e21_V_per_m2": 3.27, "asymmetry": 0.2, "isotope": "2H", "quadrupole_coupling_size_MHz": 0.226, "highest_NQR_line_MHz": 0.181}, "O1": {"Vzz_1e21_V_per_m2": 26.2, "asymmetry": 0.27, "isotope": "17O", "quadrupole_coupling_size_MHz": 16.2, "highest_NQR_line_MHz": 4.8}, "O2": {"Vzz_1e21_V_per_m2": 20.4, "asymmetry": 0.59, "isotope": "17O", "quadrupole_coupling_size_MHz": 12.6, "highest_NQR_line_MHz": 3.58}, "N1": {"Vzz_1e21_V_per_m2": 11.4, "asymmetry": 0.37, "Vzz_axis": "at 62° to its shortest bond (to C)", "isotope": "14N", "quadrupole_coupling_size_MHz": 5.62, "highest_NQR_line_MHz": 4.74}, "N2": {"Vzz_1e21_V_per_m2": -11.4, "asymmetry": 0.48, "Vzz_axis": "at 86° to the line to its nearest atom, an H", "isotope": "14N", "quadrupole_coupling_size_MHz": 5.65, "highest_NQR_line_MHz": 4.92}, "N3": {"Vzz_1e21_V_per_m2": 7.81, "asymmetry": 0.84, "Vzz_axis": "at 45° to its shortest bond (to N)", "isotope": "14N", "quadrupole_coupling_size_MHz": 3.86, "highest_NQR_line_MHz": 3.7}, "N4": {"Vzz_1e21_V_per_m2": -8.44, "asymmetry": 0.63, "Vzz_axis": "at 56° to its shortest bond (to N)", "isotope": "14N", "quadrupole_coupling_size_MHz": 4.17, "highest_NQR_line_MHz": 3.79}, "N5": {"Vzz_1e21_V_per_m2": -10.5, "asymmetry": 0.81, "Vzz_axis": "at 30° to its shortest bond (to C)", "isotope": "14N", "quadrupole_coupling_size_MHz": 5.18, "highest_NQR_line_MHz": 4.94}, "N6": {"Vzz_1e21_V_per_m2": -8.54, "asymmetry": 0.4, "Vzz_axis": "at 87° to the line to its nearest atom, an H", "isotope": "14N", "quadrupole_coupling_size_MHz": 4.22, "highest_NQR_line_MHz": 3.59}, "N7": {"Vzz_1e21_V_per_m2": -11.4, "asymmetry": 0.5, "Vzz_axis": "at 82° to the line to its nearest atom, an H", "isotope": "14N", "quadrupole_coupling_size_MHz": 5.65, "highest_NQR_line_MHz": 4.94}, "N8": {"Vzz_1e21_V_per_m2": -11.8, "asymmetry": 0.84, "Vzz_axis": "at 61° to the line to its nearest atom, an H", "isotope": "14N", "quadrupole_coupling_size_MHz": 5.84, "highest_NQR_line_MHz": 5.61}, "N9": {"Vzz_1e21_V_per_m2": -11.8, "asymmetry": 0.81, "Vzz_axis": "at 65° to the line to its nearest atom, an H", "isotope": "14N", "quadrupole_coupling_size_MHz": 5.86, "highest_NQR_line_MHz": 5.58}, "N10": {"Vzz_1e21_V_per_m2": -5.12, "asymmetry": 0.63, "Vzz_axis": "at 90° to its shortest bond (to O)", "isotope": "14N", "quadrupole_coupling_size_MHz": 2.53, "highest_NQR_line_MHz": 2.3}, "N11": {"Vzz_1e21_V_per_m2": -8.59, "asymmetry": 0.41, "Vzz_axis": "at 43° to its shortest bond (to C)", "isotope": "14N", "quadrupole_coupling_size_MHz": 4.25, "highest_NQR_line_MHz": 3.62}, "N12": {"Vzz_1e21_V_per_m2": -7.47, "asymmetry": 0.43, "Vzz_axis": "at 85° to the line to its nearest atom, an H", "isotope": "14N", "quadrupole_coupling_size_MHz": 3.69, "highest_NQR_line_MHz": 3.16}}}, "structure": {"cell": {"a": 4.586, "b": 17.277, "c": 12.688, "beta": 93}, "sites": [["C", "4a", 0, 0.0234, 0], ["C", "4a", 0.1039, 0.271, 0.7252], ["C", "4a", 0.2018, 0.0808, 0.9679], ["C", "4a", 0.3464, 0.084, 0.8696], ["H", "4a", 0.0361, 0.1589, 0.7006], ["H", "4a", 0.0797, 0.3057, 0.1007], ["H", "4a", 0.1276, 0.3863, 0.7534], ["H", "4a", 0.1417, 0.1385, 0.3189], ["H", "4a", 0.1516, -0.0036, 0.7816], ["H", "4a", 0.3031, 0.2994, 0.2909], ["H", "4a", 0.3093, 0.2238, 0.5195], ["H", "4a", 0.3994, 0.134, 0.4133], ["H", "4a", 0.4162, 0.3253, 0.6444], ["H", "4a", 0.436, 0.0447, 0.7233], ["O", "4a", 0.4209, 0.4346, 0.6757], ["O", "4a", 0.4843, 0.1789, 0.9709], ["N", "4a", 0.0216, 0.3556, 0.3737], ["N", "4a", 0.0413, 0.3352, 0.7778], ["N", "4a", 0.2061, 0.4578, 0.0958], ["N", "4a", 0.2205, 0.425, 0.0028], ["N", "4a", 0.2885, 0.1395, 0.0269], ["N", "4a", 0.3145, 0.0362, 0.787], ["N", "4a", 0.3259, 0.2729, 0.6608], ["N", "4a", 0.3214, 0.1662, 0.3506], ["N", "4a", 0.365, 0.2089, 0.5955], ["N", "4a", 0.3812, 0.48, 0.5955], ["N", "4a", 0.3987, 0.4637, 0.9422], ["N", "4a", 0.4547, 0.2939, 0.2356]], "relaxed_in": "r²SCAN+rVV10", "starting_structure": "a measured one from the Crystallography Open Database"}, "ground_state": {"method": "r²SCAN+rVV10", "program": "dft", "energy_above_hull_meV_per_atom": 366, "magnetic_order": "none"}, "notes_on_the_results": {"notes": ["By Löwdin's projections, N7's p orbital along the axis of Vzz holds 1.67 electrons, and the two across it 1.17 each on average; N8's p orbital along the axis of Vzz holds 1.78 electrons, and the two across it 1.17 each on average; N9's p orbital along the axis of Vzz holds 1.79 electrons, and the two across it 1.17 each on average. These counts move charge from anions to cations, so they compare only between sites with like neighbours, and to about 0.03 electron. In our tests such counts followed large changes of a gradient, but not always those of about 10%.", "Where the asymmetry is near 1, Vzz's sign and axis say little.", "The remaining notes are on the crystal's structure and ground state.", "Its volume ends 6% smaller than in the measured structure from which it began. The calculation leaves out thermal and zero-point expansion."]}, "run_times": {"this_property": ["r²SCAN+rVV10 single point with electric field gradients (56 atoms, 96 k-points): 75 s on 16 vCPUs (Intel Xeon).", "r²SCAN+rVV10 single point (56 atoms, 96 k-points): 80 s on 16 vCPUs (Intel Xeon).", "Together these used 41 vCPU-minutes."]}}